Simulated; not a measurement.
{"formula": "Ti3InN", "space_group": "Cmcm", "property": "optical response and colour of a metal", "method": {"name": "r²SCAN", "program": "dft", "known_error": "In our tests on 21 metals, its reflectance near 633 nm missed the measured one by 4 percentage points in the median, but by 19 to 28 in copper, TiN and AuAl₂, and in an earlier test by 38 in VN."}, "notes": ["The spectrum is that of independent particles, without local fields or spin–orbit coupling. The free electrons' damping isn't calculated, but taken as 0.1 eV. The transitions between bands are smeared by 0.1 eV, and their lifetimes, which would smooth peaks and dips, are left out.", "A reflectance is a flat surface's at normal incidence, and the colour is that of its mirror reflection in daylight. They and ε are means over polarisations. The film is free-standing and has that mean ε, and the sunlight is AM1.5G. The sphere is far smaller than the wavelength, and a value for a range is a mean over photon energy.", "The lowest plasmon is taken as the first energy at which ε₁ rises through zero with an ε₂ under 2, or under 5 if that zero is sharp. The strongest peak of energy loss can lie far higher. Over 8 eV ε₁ often grazes zero, so the plasmon can be many eV wide, and another zero could have counted. Its energy hasn't been tested against measurement."], "values": {"unscreened_plasma_energy_of_free_electrons_eV": 3.17, "least_unscreened_plasma_energy_over_polarisations_eV": 2.3, "polarisation_of_plasmon_and_onset": "along a", "lowest_plasmon_eV": 14.62, "interband_onset_eV": null, "reflectance_percent": {"450 nm": 47, "550 nm": 51, "633 nm": 52, "650 nm": 52}, "permittivity_at_633_nm": {"ε1": 3.2, "ε2": 20}, "interband_ε2": {"0.5 eV": 45, "0.75 eV": 31, "1 eV": 24, "1.25 eV": 24, "1.5 eV": 23, "2 eV": 19, "3 eV": 14, "5 eV": 8.8}, "colour_CIELAB": {"L*": 76, "a*": -1, "b*": 4, "C*": 4}, "sunlight_absorbed_by_an_opaque_piece_percent": 47, "daylight_through_a_10_nm_film_percent": 24, "width_of_hyperbolic_range_eV": 0.0, "absorption_of_a_small_sphere_in_water_um2_per_um3": {"400 to 700 nm": 16, "700 to 1350 nm": 5.0}, "mean_interband_ε2_from_800_to_2500_nm": 28}, "structure": {"cell": {"a": 3.098, "b": 11.34, "c": 8.536}, "sites": [["Ti", "4c", 0, 0.0271, 0.25], ["Ti", "8f", 0, 0.3843, 0.0333], ["In", "4c", 0, 0.7453, 0.25], ["N", "4a", 0, 0, 0]], "relaxed_in": "r²SCAN", "starting_structure": "a calculated one from the Open Quantum Materials Database"}, "ground_state": {"method": "r²SCAN", "program": "dft", "energy_above_hull_meV_per_atom": 0, "magnetic_order": "none"}, "notes_on_the_results": {"notes": ["The free electrons' plasma energy is 3.17 eV (4.3 along a, 2.3 along b and 2.5 along c). The plasmon is given for light polarised along a, where the crystal conducts best. That polarisation's ε₁ first rises through zero at 2.09 eV, but with an ε₂ of 13 that is too damped to count as a plasmon. The lowest zero that is sharp, or has little loss, is the plasmon at 14.62 eV.", "For light polarised along a, the ε₂ of the transitions between bands is already over 1 at 0.3 eV, the lowest energy that is looked at, so no onset is given. A clear window, in which it stays under 1 just above the plasmon, is looked for only where the plasmon lies under 5 eV.", "At 633 nm, by axis, ε is −1.9 + 13i along a, 4.5 + 22i along b and 6.9 + 24i along c. Depending on the polarisation, it reflects 50% along a, 52% along b and 53% along c, a contrast of 3 points.", "The absorption of a small sphere of it in water has no strong, clear peak between 0.5 and 5 eV, but rises to 52 μm² per μm³ by 5 eV. The sphere's plasmon needs ε₁ near −3.5 and a small ε₂.", "From 0.36 eV to 2.09 eV, ε₁ is negative for one polarisation and positive for another, and that is the widest of several such stretches. But to count as hyperbolic it has to be larger in size than ε₂ in both, and no such range is 0.05 eV wide. Within that stretch it comes nearest at 1.68 eV, where ε is −6.9 + 19i along a, 5.9 + 25i along b and 12 + 22i along c."]}, "run_times": {"this_property": ["r²SCAN single point with independent-particle optics (10 atoms, 432 k-points, 76 empty bands): 43 min on 4 vCPUs (AMD EPYC)."]}}